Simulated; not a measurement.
{"fragment": "Si2Cl6", "formula": "Si2Cl6", "covered_by": "F*, 20 in the cell, or 14.8 a nm²", "face": "Mo₃Si(110)", "about": "Part of a network of reactions for the thermal atomic layer deposition of Mo3Si on itself. The slab was cut from the crystal at rev-vdW-DF2's lattice (a = 4.891 Å), and is 6.7 Å thick, with its lowest 44% of atoms held and Si outermost. In rev-vdW-DF2 it had the lowest surface energy of 15 endings of 5 low-index faces that aren't polar, each in its smallest cell, at chemical potentials midway between those of the film's equilibria with its two neighbouring solids. In rev-vdW-DF2's tests of this slab with Cl, CO and an adatom, a finer k-mesh than the energies' moved an energy of adsorption by up to 0.008 eV (0.5%), a wider cell (where the site was the same) by 0.005 eV (0.3%), and more held layers by 0.05 eV (3.1%), where the percentages are of those energies' mean size.", "method": "Plane-wave PAW DFT in our DFT code. rev-vdW-DF2 made the structures and vibrations, from starts that learned potentials proposed, and r²SCAN+rVV10, optB88-vdW and RPBE are single points on those structures. optB88-vdW is close kin to rev-vdW-DF2, so their agreement shows little. RPBE has no dispersion, so it binds large fragments too weakly, to the slab and to each other. A star marks what is adsorbed. Energies are electronic, with no zero-point energy unless they say so. PET-MAD ran with D3 dispersion. The slab is Mo48Si24, with its lowest 32 atoms held, in a cell of 1.35 nm² by 27.5 Å, with a dipole correction. Its k-mesh is 2×2 shifted for structures and 3×3 shifted for energies, which are extrapolated from a Gaussian smearing of 0.2 eV. Each energy had a search for lower electronic states. rev-vdW-DF2's also tested for a magnet, and the other methods have spin only where it found one. In a bond or a structure the slab's atoms are marked (s) and the layer's (l), and z is from the slab's highest atom under the layer alone. Atoms count as bonded within 1.22 times the sum of their covalent radii plus 0.1 Å, and hollows of different stacking aren't told apart. Wavenumbers are with the slab held still, so by the reduced mass the stretch of a bond to one of its atoms is too low, by up to about half where that atom is much the lighter. The layer is held still too, so the stretch of a heavy atom's bond to one of its light atoms can be several times too low. The layer's copies are spectators, and whatever the equation names is added to them. Every structure has that same count, which stay whole on the slab but are arranged anew, and its energy is taken against the layer alone, as its own search arranged it, which needn't be the lowest way. What is added can squeeze the spectators into the rest of a small cell, which can cost more than on a wide face at this coverage. Only a metal atom that is added, bare or in a complex, may bond to spectators, and not if one of its ligands is their like. Any other bond to one counts as another species, and so as another step. Whether such a layer would form, or last at a process's temperature, isn't tested here.", "the_layer_alone_in_rev-vdW-DF2": {"copies_by_their_bonds": {"F to 1 Mo and 1 Si": 13, "F to 1 Si": 7}, "it_rebuilds_the_face": "It moves atoms of the slab by up to about 1.2 Å."}, "known_errors": ["Against 9 binding energies of H, O and small molecules on Ru, Rh and Ir, derived from measurements, the mean absolute error was 0.33 eV (29% of the mean size) in rev-vdW-DF2, 0.49 (43%) in r²SCAN+rVV10, 0.33 (29%) in optB88-vdW and 0.29 (25%) in RPBE. In rev-vdW-DF2, all of them were too strong. RPBE's error is mostly that of NH₃ and two alkanes, which it binds too weakly or not at all. In rev-vdW-DF2, 7 differences between them of over 0.2 eV (0.61 on average) were 25% off, and 100% had the right sign. So rev-vdW-DF2 missed our pass mark (0.2 eV and 25%, with differences under 50% off and 85% right in sign). Trends between faces are barely tested. No measured case had a halogen, a precursor or a large ligand, or was on Mo or a compound.", "That check is of clean faces. Among spectators only two values were checked, water's binding among O on Ru and CO's barrier to burning among O on Rh (with 0.44 of a layer, against the measured 0.5), and the mean absolute error was 0.18 eV (20% of the mean size) in rev-vdW-DF2, 0.33 (37%) in r²SCAN+rVV10, 0.18 (21%) in optB88-vdW and 0.27 (30%) in RPBE. These are too few for a pass.", "A lower arrangement may exist. A fragment that is no step's reactant has seldom had such a start.", "Of 161 random states and tops on covered faces, a search twice as long from another seed found one lower by over 0.1 eV for 29 (18%), by 1.12 eV at most, and only a higher one for 25. It found one for 1 of the 2 that had none.", "In 14 random cases with no spin in the narrower cells, VASP's r²SCAN+rVV10 gave the saddles' heights over their two ends within 0.008 eV of this program's on average (1.0% of their mean size), and 0.04 eV at worst."], "search": "The learned potential PET-MAD relaxed 112 starts, and then 64 changes to the lowest. The starts brought the free molecule down onto the layer or into a hole in it, or took its poses from the clean face, so a lower form may lie behind a barrier. Some were set aside, as one of the slab's atoms left its site (9 starts). Another learned potential relaxed the lowest again. DFT relaxed 3 of the proposed structures.", "reaction": "Si2Cl6(g) → Si2Cl6*", "its_energy_eV": {"covered": {"rev-vdW-DF2": -0.4, "r²SCAN+rVV10": -0.47, "optB88-vdW": -0.62, "RPBE": 0.23, "range": "0.85 eV, 198% of their mean size (0.22 eV without RPBE)", "signs": "differ, but only by RPBE's"}, "clean": {"rev-vdW-DF2": -0.66, "r²SCAN+rVV10": -0.71, "optB88-vdW": -0.74, "RPBE": 0.93}}, "rise_from_the_clean_face_eV": {"rev-vdW-DF2": 0.25, "r²SCAN+rVV10": 0.24, "optB88-vdW": 0.12, "RPBE": -0.7, "range": "0.95 eV, 290% of their mean size (0.13 eV without RPBE)", "signs": "differ, but only by RPBE's"}, "in_rev-vdW-DF2": {"bonded": "it lies clear of the slab", "bonded_on_the_clean_face": "Cl to 1 Mo (×3)", "bonds_to_the_slab_Å": "none, and the nearest contact is 4.12 Å", "own_bonds_Å": {"Cl1–Si2": 2.05, "Si2–Cl3": 2.05, "Si2–Cl4": 2.05, "Si2–Si5": 2.34, "Si5–Cl6": 2.04, "Si5–Cl7": 2.05, "Si5–Cl8": 2.05}, "bader_charge_e": 0.04, "bader_charges_e": {"Cl1": -0.72, "Si2": 2.14, "Cl3": -0.71, "Cl4": -0.71, "Si5": 2.16, "Cl6": -0.71, "Cl7": -0.71, "Cl8": -0.72}, "work_function_eV": {"the_layer_alone": 6.33, "with_it": 6.3}, "wavenumbers_cm-1": "5 14 16 22 27 36 41 60 62 116 117 122 165 167 198 200 228 332 434 562 568 578 583 594", "to_the_nearest_spectators_Å": ["Cl3–F(l) 3.10", "Cl7–F(l) 3.14", "Cl7–F(l) 3.27"], "structure_Å": "Cl1 0.00 0.00 6.52; Si2 0.83 -0.34 4.68; Cl3 -0.59 -0.02 3.24; Cl4 2.40 0.93 4.37; Si5 1.58 -2.56 4.55; Cl6 0.00 -3.82 4.28; Cl7 2.90 -2.73 3.00; Cl8 2.55 -3.03 6.30; F(l) -1.81 -0.81 0.50; F(l) 4.94 -1.43 0.99; F(l) 3.79 -4.66 0.52"}, "notes": ["Si2Cl6* is bound differently on the clean face (Cl to 1 Mo (×3)), so the two faces' values are of unlike states."], "notes_on_the_results": {"doubts": ["Si2Cl6*, with the layer, moves an atom of the slab by about 1.18 Å, so it doesn't simply lie on the face as that was cut."]}, "run_times": ["a search for a fragment's layers with the learned potential PET-MAD (104 atoms): 5,550 s on 16 vCPUs (AMD EPYC).", "anneals by molecular dynamics, and relaxations with a learned potential, and not DFT (92 atoms): 136 s on one shared H100.", "relaxations with a learned potential, and not DFT, 2 runs (92 to 100 atoms): 1 to 2 s each on one shared H100.", "rev-vdW-DF2 relaxation of a slab in our DFT code, 8 runs (92 to 100 atoms): 76 to 385 s each on 16 vCPUs (AMD EPYC, Intel Xeon).", "rev-vdW-DF2 single point on a slab in our DFT code, with a search for lower electronic states, 6 runs (92 to 100 atoms): 38 to 762 s each on 16 vCPUs (AMD EPYC, Intel Xeon).", "a search for a fragment's poses with the learned potential PET-MAD (80 atoms): 651 s on 16 vCPUs (AMD EPYC).", "a search for a fragment's poses among spectators with the learned potential PET-MAD (100 atoms): 1,109 s on 16 vCPUs (AMD EPYC).", "r²SCAN+rVV10 single point on a slab in our DFT code, with a search for lower electronic states, 3 runs (92 to 100 atoms): 300 to 981 s each on 16 vCPUs (Intel Xeon).", "optB88-vdW single point on a slab in our DFT code, with a search for lower electronic states, 3 runs (92 to 100 atoms): 65 to 147 s each on 16 vCPUs (AMD EPYC, Intel Xeon).", "RPBE single point on a slab in our DFT code, with a search for lower electronic states, 3 runs (92 to 100 atoms): 59 to 111 s each on 16 vCPUs (AMD EPYC, Intel Xeon).", "rev-vdW-DF2 force constants of an adsorbate by finite differences in our DFT code, 2 runs (100 atoms): 539 to 878 s each on 16 vCPUs (AMD EPYC, Intel Xeon)."]}